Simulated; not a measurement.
{"material": "amorphous Ge₂₈Sn₈Te₆₄", "nominal_atomic_percent": {"Ge": 28.0, "Sn": 8.0, "Te": 64.0}, "how_its_cells_were_made": "A learned potential (a NEP) cooled 6 melts of about 100 atoms (starting temperature 1200 K) at 0.7 to 2.1 K/ps, under 0.3 GPa, and another, PET-MAD, annealed them. VASP, in r²SCAN+rVV10 without spin, then relaxed each glass's atoms and volume at 0 K. The melts were cooled under a load, which was chosen to bring six trial glasses near their measured densities. So fast a quench leaves more disorder than a real glass has, and the composition may really crystallise or unmix.", "cell": "Number 6 of 6. One cell's values scatter about the glass's.", "atoms_in_the_cell": {"Ge": 28, "Sn": 8, "Te": 64}, "structure": {"method": "A learned potential's quench, last relaxed in r²SCAN+rVV10 by our DFT code.", "cubic_cell_side_angstrom": 14.795, "positions_angstrom": {"Ge": [[14.53, 9.41, 5.63], [7.27, 12.93, 14.41], [2.4, 14.41, 6.82], [7.05, 2.62, 11.6], [9.63, 10.7, 5.44], [12.16, 2.62, 0.19], [5.18, 11.12, 14.01], [14.56, 10.11, 9.32], [7.22, 8.91, 12.1], [10.22, 13.64, 1.39], [12.77, 11.58, 3.0], [6.32, 12.43, 6.62], [0.14, 3.75, 5.92], [4.88, 0.2, 4.5], [0.24, 3.02, 12.34], [0.48, 11.86, 0.73], [7.31, 5.95, 2.14], [3.71, 13.99, 0.5], [6.84, 5.76, 9.19], [6.28, 1.52, 7.75], [3.19, 6.51, 14.54], [1.19, 9.62, 14.51], [3.6, 3.87, 11.92], [9.73, 3.08, 8.71], [2.8, 10.8, 7.44], [13.59, 5.42, 10.12], [12.48, 3.72, 6.43], [9.71, 6.03, 5.92]], "Sn": [[11.25, 9.31, 13.93], [8.81, 10.59, 9.49], [6.53, 1.79, 0.7], [2.32, 6.91, 6.98], [9.79, 2.25, 4.28], [3.88, 4.67, 3.59], [6.67, 8.6, 5.84], [13.98, 6.07, 14.32]], "Te": [[11.52, 4.75, 4.21], [5.36, 14.7, 13.37], [14.62, 11.61, 11.46], [0.95, 5.78, 4.5], [5.35, 4.23, 13.91], [8.24, 0.81, 9.88], [11.29, 6.91, 1.02], [9.51, 14.23, 13.44], [11.4, 5.25, 8.36], [9.01, 12.54, 7.4], [11.8, 0.89, 2.25], [12.62, 11.96, 0.35], [2.46, 1.54, 11.82], [14.15, 2.79, 9.67], [1.36, 13.93, 14.15], [3.33, 9.31, 13.07], [5.37, 10.1, 7.98], [11.38, 1.38, 6.71], [5.78, 14.16, 9.36], [3.84, 1.2, 2.26], [3.57, 12.76, 5.07], [0.41, 12.42, 3.3], [4.89, 7.06, 2.15], [2.81, 13.27, 9.14], [0.29, 1.77, 4.25], [12.75, 9.08, 3.73], [8.07, 3.93, 6.69], [2.29, 9.14, 5.02], [9.67, 8.22, 11.55], [9.09, 10.69, 0.73], [14.65, 0.18, 6.53], [8.72, 8.1, 7.8], [11.66, 13.9, 9.7], [5.02, 3.64, 9.68], [2.54, 3.85, 0.66], [1.6, 3.7, 8.11], [12.11, 4.7, 12.31], [2.11, 8.98, 9.39], [6.71, 11.36, 11.35], [13.87, 7.27, 7.02], [11.55, 1.84, 11.2], [9.02, 2.13, 13.87], [14.54, 13.9, 9.7], [5.13, 6.21, 6.14], [8.66, 4.68, 10.92], [4.14, 11.71, 1.65], [11.12, 11.42, 11.0], [12.43, 8.65, 9.01], [1.16, 7.6, 1.38], [13.28, 0.83, 13.2], [8.91, 5.8, 14.76], [14.23, 8.8, 12.71], [6.85, 9.09, 14.76], [1.73, 5.76, 12.01], [3.74, 1.83, 6.25], [7.12, 10.99, 4.27], [6.95, 3.59, 3.12], [5.5, 7.28, 11.06], [14.31, 11.57, 7.14], [14.45, 3.82, 1.41], [7.31, 0.21, 5.47], [10.92, 12.84, 4.31], [7.63, 14.18, 2.06], [8.68, 7.43, 3.81]]}}, "density": {"method": "The volume that VASP's r²SCAN+rVV10 gave after the learned potential's quench.", "known_error": "It was about 4% under the measured density in 32 chalcogenide glasses and films.", "g_per_cm3": 5.72}, "thermal_conductivity": {"method": "Calculated by the harmonic theory of Allen and Feldman, in r²SCAN+rVV10 without spin, by our plane-wave PAW DFT code. That relaxed the cell's atoms again at its volume, to 0.003 eV/Å, and found its force constants by perturbation theory, at 300 eV and Γ. They were interpolated to 4×4×4 wavevectors. The long-ranged forces of the Born charges are left out in this cell, where the filled and empty levels at that k-point, which may be a defect's, lie within 0.5 eV, and the levels there are smeared by 0.05 eV. A mode's diffusivity sums its couplings to the others by the heat flux, and we gave that sum's delta function a Gaussian's standard deviation of 0.29 meV, which is four spacings of the lower half of the modes. The modes have Bose–Einstein statistics, and the structure is frozen at every temperature. Anharmonicity, the long free paths of sound waves, any electrons' heat and a film's interfaces are left out.", "known_error": "It usually reads low, and it failed its check on changes. For about 35 chalcogenide glasses and films at room temperature, it gave a median of about 0.75 of the measured value, and 0.6 to 1.15 for eight in ten. Most bulk selenides read about 0.7, as did Ge₂Sb₂Te₅, the best-measured film, while one laboratory's films and two Te-rich glasses mostly read high. It followed the changes among bulk Ge–Ga–Se glasses, but among like tellurides it did worse than assuming none. Other temperatures are unchecked, and many such glasses soften or crystallise below 600 K.", "at_300_k_w_per_m_k": 0.163, "along_x_y_and_z_at_300_k_w_per_m_k": [0.177, 0.165, 0.146], "by_temperature_w_per_m_k": {"100 K": 0.153, "150 K": 0.159, "200 K": 0.161, "250 K": 0.162, "300 K": 0.163, "400 K": 0.163, "500 K": 0.164, "600 K": 0.164}}, "notes_on_the_results": {"remarks": ["2 of the 6 melts showed Bragg peaks at first, and ended amorphous only when cooled again, faster."]}, "run_times": ["r²SCAN+rVV10 relaxation, perturbation theory and Allen–Feldman sums in our DFT code (100 atoms): 2,604 s on 16 vCPUs (AMD EPYC)."]}